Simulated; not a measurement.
{"formula": "Sr3Ag2Al4", "space_group": "C2/m", "property": "Bader charges", "method": {"name": "r²SCAN, with Bader's analysis of the density", "program": "our DFT code", "known_error": "In our tests on over 100 crystals, our DFT code's and VASP's mean charges of an element differed by 0.01 e in the median, and by about 0.3 e at most, in perchlorates, where our DFT code's match a calculation with all the electrons."}, "notes": ["Sites are numbered by element in the order of the structure's list, and are given only where an element's atoms differ by 0.05 e or more.", "A Bader charge is not an oxidation state: in a salt it's usually smaller, and in an alloy it also counts how the atoms share the space.", "Our own script averages the atoms' charges, and gives any maximum of the density on a bond between two like atoms of a non-metal or metalloid to those atoms.", "Electrons between the atoms, as in an electride, count as an atom's unless the density has a maximum there."], "values": {"mean_charges_e": {"Sr": 1.34, "Ag": -1.71, "Al": -0.15}, "charges_of_unlike_sites_e": {"Al1": 0.18, "Al2": -0.47}, "mean_basin_volumes_Å3": {"Sr": 21.8, "Ag": 34.8, "Al": 26.9}}, "structure": {"cell": {"a": 11.833, "b": 4.399, "c": 9.96, "beta": 110.79}, "sites": [["Sr", "2a", 0, 0, 0], ["Sr", "4i", 0.4033, 0, 0.3071], ["Ag", "4i", 0.3204, 0, 0.7082], ["Al", "4i", 0.1658, 0, 0.438], ["Al", "4i", 0.271, 0, 0.9442]], "relaxed_in": "r²SCAN", "starting_structure": "a calculated one from the Alexandria database"}, "ground_state": {"method": "r²SCAN", "program": "our DFT code", "energy_above_hull_meV_per_atom": 52, "magnetic_order": "none"}, "run_times": {"this_property": ["Our DFT code, r²SCAN single point with Bader charges (9 atoms, 400 k-points): 12 s on 16 vCPUs (AMD EPYC)."]}}